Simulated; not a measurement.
{"material": "amorphous Zr₇₇Al₁₂Ti₁₁ oxide", "nominal_atomic_percent": {"Al": 4.08, "O": 65.99, "Ti": 3.74, "Zr": 26.19}, "how_its_cells_were_made": "The learned potential PET-MAD-S 1.6 cooled 6 melts of about 100 atoms (starting temperature 3700 to 4200 K) at 81 to 240 K/ps, with its pressure corrected to DFT's, to 45% of their starting temperature, and then to 300 K in a few ps. VASP, in r²SCAN+rVV10 without spin, then relaxed each glass's atoms and volume at 0 K. Springs kept the hot anions from pairing. So fast a quench leaves more disorder than a real glass has, and the composition may really crystallise or unmix.", "cell": "Number 4 of 6. One cell's values scatter about the glass's.", "atoms_in_the_cell": {"Al": 4, "O": 66, "Ti": 4, "Zr": 26}, "structure": {"method": "A learned potential's quench, last relaxed in r²SCAN+rVV10 by our DFT code.", "cubic_cell_side_angstrom": 10.719, "positions_angstrom": {"Al": [[9.61, 6.39, 9.42], [2.1, 8.39, 7.42], [1.0, 2.07, 6.57], [1.06, 8.18, 10.38]], "O": [[8.1, 7.46, 3.35], [8.95, 4.65, 1.62], [3.33, 4.21, 8.17], [0.39, 2.8, 2.5], [4.18, 4.33, 0.19], [1.82, 9.12, 8.99], [7.05, 0.17, 9.55], [4.19, 3.67, 5.73], [5.66, 2.85, 8.36], [5.66, 8.25, 2.96], [10.23, 7.3, 0.05], [8.91, 7.74, 6.23], [3.4, 9.17, 6.49], [4.83, 0.02, 4.74], [1.66, 5.47, 5.4], [3.66, 1.46, 9.82], [7.0, 5.44, 5.24], [9.99, 4.65, 9.75], [2.78, 9.27, 3.32], [4.48, 6.08, 4.56], [1.76, 3.79, 10.68], [5.04, 0.59, 7.43], [0.68, 5.42, 1.75], [3.89, 2.27, 3.03], [1.14, 0.32, 3.93], [2.86, 4.54, 2.82], [8.67, 2.05, 8.83], [0.14, 1.69, 10.25], [5.71, 2.22, 1.12], [0.52, 3.5, 7.62], [0.7, 8.59, 6.3], [8.73, 3.02, 3.72], [8.55, 2.11, 0.79], [10.33, 8.49, 2.52], [2.44, 6.67, 7.57], [6.74, 4.47, 0.16], [7.55, 4.96, 8.23], [4.25, 6.7, 1.41], [10.27, 5.96, 3.96], [0.26, 9.88, 0.07], [5.68, 6.65, 9.94], [4.56, 0.11, 1.92], [7.85, 2.72, 6.48], [6.26, 2.79, 3.79], [9.35, 4.8, 6.11], [2.13, 0.82, 1.1], [8.03, 9.71, 0.7], [5.3, 5.9, 7.42], [1.83, 6.48, 10.09], [9.89, 0.31, 2.24], [8.29, 7.33, 8.82], [7.41, 10.48, 6.63], [5.32, 9.22, 0.19], [1.83, 1.4, 8.1], [10.46, 0.87, 6.21], [7.6, 7.06, 0.86], [10.63, 6.21, 7.97], [2.67, 1.52, 5.92], [6.99, 0.35, 2.68], [2.16, 8.49, 1.03], [0.56, 2.92, 5.01], [6.28, 7.92, 5.52], [9.01, 10.35, 4.55], [6.18, 8.42, 8.03], [6.21, 5.19, 2.7], [9.51, 10.13, 8.5]], "Ti": [[6.38, 6.93, 3.96], [5.35, 1.12, 3.36], [8.03, 3.93, 5.15], [6.1, 6.01, 0.93]], "Zr": [[0.97, 4.45, 3.71], [8.52, 9.53, 2.83], [6.95, 8.36, 9.96], [9.2, 3.76, 7.96], [1.73, 0.43, 9.82], [7.42, 3.32, 1.87], [3.57, 2.37, 0.9], [4.66, 4.12, 3.85], [4.07, 8.72, 1.81], [10.48, 3.39, 0.72], [6.25, 0.27, 0.73], [9.6, 6.59, 2.02], [2.64, 5.54, 0.98], [1.5, 4.96, 8.76], [5.5, 4.7, 9.11], [7.0, 1.35, 7.86], [1.03, 9.99, 2.13], [10.61, 6.6, 5.9], [7.2, 6.73, 7.09], [9.5, 9.79, 6.55], [9.25, 0.41, 10.25], [3.63, 5.57, 6.32], [2.77, 10.45, 4.97], [3.75, 2.13, 7.65], [5.57, 9.55, 6.51], [10.16, 1.43, 4.04]]}}, "density": {"method": "The volume that VASP's r²SCAN+rVV10 gave after the learned potential's quench.", "known_error": "It was 4% from the measured density (root mean square) in 45 oxide glasses and dense films.", "g_per_cm3": 5.03}, "thermal_conductivity": {"method": "Calculated by the harmonic theory of Allen and Feldman, in r²SCAN+rVV10 without spin, by our plane-wave PAW DFT code. That relaxed the cell's atoms again at its volume, to 0.003 eV/Å, and found its force constants by perturbation theory, at 500 eV and Γ. They were interpolated to 4×4×4 wavevectors, with the long-ranged forces of the Born charges. A mode's diffusivity sums its couplings to the others by the heat flux, and we gave that sum's delta function a Gaussian's standard deviation of 1.2 meV, which is four spacings of the lower half of the modes. The modes have Bose–Einstein statistics, and the structure is frozen at every temperature. Anharmonicity, the long free paths of sound waves, any electrons' heat and a film's interfaces are left out.", "known_error": "It usually reads low, and it failed its check on films. For about 55 bulk oxide glasses at room temperature, it gave a median 0.8 of the measured value, and 0.65 to 1.1 for eight in ten. About a quarter of those were measured as diffusivities, which we multiplied by our own heat capacities. For 19 oxide and nitride films the median was 0.8 too, but that range was 0.5 to 1.6, and it predicted the changes between one laboratory's films no better than assuming none. In–Zn and In–Ga–Zn oxides read 0.45 to 0.75, and no oxide of Hf or Zr could be checked. Other temperatures are nearly unchecked, and the cold values can be much lower still, as Si₃N₄'s was at 100 K.", "at_300_k_w_per_m_k": 1.02, "along_x_y_and_z_at_300_k_w_per_m_k": [1.01, 0.992, 1.07], "by_temperature_w_per_m_k": {"100 K": 0.47, "150 K": 0.684, "200 K": 0.838, "250 K": 0.946, "300 K": 1.02, "400 K": 1.12, "500 K": 1.17, "600 K": 1.2}}, "dielectric_response": {"method": "Perturbation theory in r²SCAN+rVV10 by our DFT code, on a shifted 2×2×2 mesh, with the ions' part from the harmonic modes at Γ. One soft mode can dominate that part in a cell.", "known_error": "These weren't themselves checked against measurements. In 356 oxide cells both constants were a median 2% above those of a method in VASP, whose static constant erred by about 25% against measured oxides. That one was 1.6 to 1.8 times too high for five of nine films with much La or Zr, and only 0.4 to 0.6 of the four highest measured constants, those of Nb₂O₅, SrTa₂O₆, LaLuO₃ and a bismuth borate.", "electronic_dielectric_constant": 4.57, "static_dielectric_constant": 23.6, "mean_born_charges_e": {"Al": 3.13, "O": -2.53, "Ti": 4.78, "Zr": 5.22}}, "notes_on_the_results": {"remarks": ["1 of the 6 melts showed Bragg peaks at first, and ended amorphous only when cooled again, faster."]}, "run_times": ["r²SCAN+rVV10 relaxation, perturbation theory with a field and Allen–Feldman sums in our DFT code (100 atoms): 517 s on 16 vCPUs (AMD EPYC)."]}